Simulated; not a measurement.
{"formula": "C4H5AgN2", "space_group": "P2_1/c", "property": "point defect", "of": {"defect": "Si on N's site", "site_is_one_of": [["N", "4e", 0.1581, 0.5724, 0.685], ["N", "4e", 0.3353, 0.746, 0.3643]]}, "method": {"name": "r²SCAN+rVV10 supercell at one k-point, searched from several starting structures in PBEsol, corrected for its size, and set against HSE06's band edges", "program": "VASP 6.6.1, with our DFT code for the band edges and the permittivity, and pydefect 0.10.1 for the correction", "known_error": "Twenty-four acceptors' levels were 0.26 eV from measured ones on average, and mostly too deep; formation energies were 0.5 eV off for Schottky and Frenkel pairs, nearly all in halides, and a like calculation of neutral oxygen vacancies was 0.8 eV off."}, "notes": ["The remaining notes are on the crystal's structure and ground state.", "The gap in r²SCAN+rVV10 is typically 20 to 30% too narrow, by our tests."], "caution": "Some of these results are doubtful; see the notes after them.", "structure": {"cell": {"a": 7.372, "b": 5.81, "c": 12.807, "beta": 121.6}, "sites": [["Ag", "2a", 0, 0, 0], ["Ag", "2b", 0.5, 0, 0], ["C", "4e", 0.1565, 0.0655, 0.2717], ["C", "4e", 0.2646, 0.5464, 0.8818], ["C", "4e", 0.2666, 0.7368, 0.2443], ["C", "4e", 0.308, 0.5442, 0.1842], ["N", "4e", 0.1581, 0.5724, 0.685], ["N", "4e", 0.3353, 0.746, 0.3643], ["H", "4e", 0.0805, 0.2317, 0.2492], ["H", "4e", 0.1595, 0.4795, 0.1054], ["H", "4e", 0.2975, 0.4918, 0.9704], ["H", "4e", 0.3848, 0.0973, 0.7482], ["H", "4e", 0.4125, 0.598, 0.1517]], "relaxed_in": "r²SCAN+rVV10", "starting_structure": "a measured one from the Crystallography Open Database"}, "values": {"stable_charges": null, "transition_levels": null, "formation_energy_with_fermi_level_at_valence_band_top_eV": null, "formation_energy_with_fermi_level_in_mid_gap_eV": null}, "ground_state": {"method": "r²SCAN+rVV10", "program": "our DFT code", "energy_above_hull_meV_per_atom": 194, "magnetic_order": "none"}, "notes_on_the_results": {"notes": ["Charges from +1 to −1 were calculated, in a supercell of 96 atoms whose images lie 9.4 Å apart. There, at one mean-value k-point, away from Γ, VASP relaxed six defect structures with PBEsol, and then, with r²SCAN+rVV10, the best at each charge that the defect held. A relaxation stops, often at its first step in the second functional, once it is predicted to gain under 4 meV more in the first or 8 meV in the second, and that gain is counted. One that runs out of steps may have up to 50 meV left. The size correction (after Kumagai and Oba) uses a static permittivity taken as 3.3 to 3.9 by axis. In our DFT code's perturbation theory with r²SCAN a polar vibration is too near zero in frequency to fix the permittivity, and that vibration is taken as real and very soft.", "The band edges are HSE06's, by our DFT code, 4.6 eV apart. Aligned by the mean electrostatic potential, HSE06's valence-band top lies 0.44 eV below r²SCAN+rVV10's, and its conduction-band bottom 0.42 eV above r²SCAN+rVV10's, whose gap is 3.71 eV with the supercell's settings. Unless it is said below, a deep level stays put while those edges move, so its depth changes by that edge's shift.", "The defect's levels aren't settled, since at a charge of −1 a run didn't finish or didn't settle, and at a charge of +1 the whole cell rearranged. Started from the same rearrangement, the perfect supercell gains nothing that matters in PBEsol, so the rearrangement is the defect's own, and reaches too far for this cell.", "These further numbers aren't settled. A state at a charge of +1 isn't counted, since the whole cell rearranged. r²SCAN+rVV10 has only that state, and so no level. The formation energy in mid-gap is then 7.16 eV, under the conditions of growth that favour the defect most.", "The remaining notes are on the crystal's structure and ground state.", "Its volume ends 7% smaller than in the measured structure from which it began. The calculation leaves out thermal and zero-point expansion."]}, "run_times": {"this_property": ["Our DFT code, r²SCAN single point (48 atoms, 18 k-points): 17 s on 4 vCPUs (AMD EPYC).", "Our DFT code, r²SCAN single point (48 atoms, 90 k-points): 19 s on 16 vCPUs (AMD EPYC).", "Our DFT code, r²SCAN single point with band energies, 2 runs (48 atoms, 18 k-points): 11 s (bands at 26 k-points) and 19 s (bands at 73 k-points) on 16 vCPUs (AMD EPYC).", "Our DFT code, HSE06 single point with band energies (48 atoms, 18 k-points, bands at 3 k-points): 2.9 min on 16 vCPUs (AMD EPYC).", "Our DFT code, r²SCAN single point with band energies (48 atoms, 48 k-points, bands at 4 k-points): 10 s on 16 vCPUs (AMD EPYC).", "Our DFT code, r²SCAN DFPT Γ-point phonons, permittivity and Born charges with their ground state (48 atoms, 18 k-points, further k-points of its own for the field's response): 92 s on 16 vCPUs (AMD EPYC).", "pydefect, finite-size charge corrections, 8 runs: 2 to 4 s each on 4 vCPUs (AMD EPYC), summing to 22 s.", "Its runs, timed or not, include those on the perfect crystal, and any on an element, but not those behind its hull of competing phases."]}}